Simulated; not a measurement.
{"formula": "K2NaCa2TiSi7O19(OH)", "space_group": "P-1", "property": "band gap under pressure", "method": {"name": "r²SCAN, from cells of slightly less and more volume with the shape and atoms relaxed, at 0 K", "program": "dft", "known_error": "In our tests of r²SCAN on nine mostly stiff crystals without moments, the gap's dE/d ln V was on average 1.0 eV from the measured one and its dE/dP 7 meV per GPa, though a soft crystal's error per GPa can be many times that."}, "notes": ["The remaining notes are on the crystal's structure and ground state.", "In a wide-gap oxide of Ti, V, Nb, Ta, Mo or W, the gap in r²SCAN is typically 0 to 15% below the measured edge of absorption, by our tests."], "structure": {"cell": {"a": 7.067, "b": 10.408, "c": 12.172, "alpha": 92.67, "beta": 90.61, "gamma": 99.13}, "sites": [["K", "2i", 0.218, 0.3361, 0.0982], ["K", "2i", 0.2733, 0.5513, 0.6514], ["Na", "2i", 0.3893, 0.0219, 0.8909], ["Ca", "2i", 0.0886, 0.8795, 0.4069], ["Ca", "2i", 0.4096, 0.1247, 0.5799], ["Ti", "2i", 0.1022, 0.9863, 0.0999], ["H", "2i", 0.2993, 0.7409, 0.8284], ["Si", "2i", 0.0039, 0.3163, 0.8181], ["Si", "2i", 0.1259, 0.8695, 0.6916], ["Si", "2i", 0.1965, 0.3159, 0.4156], ["Si", "2i", 0.2659, 0.6029, 0.3508], ["Si", "2i", 0.2805, 0.7244, 0.0094], ["Si", "2i", 0.4239, 0.1284, 0.2992], ["Si", "2i", 0.4323, 0.31, 0.8137], ["O", "2i", 0.0039, 0.7242, 0.656], ["O", "2i", 0.0503, 0.9194, 0.8067], ["O", "2i", 0.0585, 0.8349, 0.2144], ["O", "2i", 0.068, 0.5933, 0.2766], ["O", "2i", 0.0895, 0.6439, 0.0651], ["O", "2i", 0.1181, 0.0986, 0.986], ["O", "2i", 0.126, 0.9659, 0.5932], ["O", "2i", 0.1876, 0.2574, 0.5336], ["O", "2i", 0.2324, 0.368, 0.8307], ["O", "2i", 0.239, 0.475, 0.4256], ["O", "2i", 0.27, 0.6725, 0.8805], ["O", "2i", 0.2894, 0.8785, 0.0271], ["O", "2i", 0.3046, 0.7317, 0.4276], ["O", "2i", 0.3348, 0.0826, 0.1799], ["O", "2i", 0.3419, 0.836, 0.7172], ["O", "2i", 0.3672, 0.2721, 0.3381], ["O", "2i", 0.3778, 0.0299, 0.3962], ["O", "2i", 0.4093, 0.1678, 0.7613], ["O", "2i", 0.4379, 0.5836, 0.2641], ["O", "2i", 0.4679, 0.6737, 0.0627]], "relaxed_in": "r²SCAN", "starting_structure": "a measured one from the Crystallography Open Database"}, "values": {"gap_slope_with_pressure_meV_per_GPa": 34.3, "gap_slope_with_log_volume_eV": -2.15, "least_direct_gap_slope_with_log_volume_eV": -2.15, "hydrostatic_bulk_modulus_GPa": 62.7}, "ground_state": {"method": "r²SCAN", "program": "dft", "energy_above_hull_meV_per_atom": 0, "band_gap_eV": 4.02, "magnetic_order": "none"}, "notes_on_the_results": {"notes": ["With 2% less and more volume (steps of 0.02 in ln V), and the shape and atoms relaxed, the pressure changes by +1.33 and −1.18 GPa, which is a bulk modulus of 62.7 GPa. Each 1% of volume changes a by 0.18%, b by 0.41% and c by 0.39%, and the angles too.", "The r²SCAN gap changes by +42 meV when squeezed and by −44 meV when stretched, so dE/d ln V is −2.15 eV and dE/dP is 34.3 meV per GPa.", "The gap stays direct, so the least direct gap has nearly the same slope."]}, "run_times": {"this_property": ["r²SCAN relaxation in a fixed cell, 9 runs (68 atoms, 48 k-points): from 1.8 min (4 steps) to 4.4 min (8 steps) on 16 vCPUs, summing to 21 min.", "r²SCAN single point with band energies, 3 runs (68 atoms, 12 k-points, bands at 29 k-points): 20 to 43 s each on 16 vCPUs (Intel Xeon), summing to 99 s.", "Together these used 6.1 vCPU-hours."]}}